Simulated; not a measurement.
{"material": "amorphous SiO₂/largely crystalline HfO₂ with an oxide layer of Ac", "family": "dipole layers between amorphous silica and largely crystalline hafnia", "design": {"dopant": "Ac", "codopant": null, "share": 50}, "added_cations_1e14_per_cm2": {"Ac": 7.26}, "method": "Learned potentials made this structure. NEP89 quenched the two films, and PET-MAD relaxed them, and then, with every mass set to 25 u, melted the middle of the stack at 5000 K, held it at 3200 K for 4.5 ps, cooled it to 1400 K in 9 ps and then to 100 K, and relaxed it. r²SCAN at 500 eV (PAW, Γ point, dipole correction) then relaxed it for up to 12 steps, towards 0.12 eV/Å. Atoms tagged 0 stayed where the potentials put them, and those tagged 2 moved as one body. The undoped stacks' and crystalline oxides' values were calculated beforehand in the DFT code, with the same PAW files. A threshold shift is the vacuum step of a blank, which is the same stack with a layer of HfO₂, less this stack's.", "check_against_measurements": "This method missed its check: for six elements, differences between mean shifts were 0.32 V off, where 0.25 was allowed and predicting no change gives 0.44. That supports a large change's direction, and not its size. The other quantities are unchecked. No measured shift was compared for Ac.", "limits": "There is no silicon channel, gate metal or fixed charge, and the layer was put at the interface by hand. The potentials have no explicit long-range electrostatics. PET-MAD's energies favour large dipoles more than r²SCAN's do, so it probably exaggerates differences between layers. The slab's free faces can set its gap. The melt's height is fixed by an assumed volume for each oxide, which the added thickness mostly repeats.", "note": "This is one small glass. Its step scatters from glass to glass by 0.6 to 1.2 V, depending on the layer, so only the mean of many is a prediction. A state's shares are as the DFT code divides it among the atoms, and another division would give other shares.", "zero_of_the_shifts": "The blank only adds HfO₂ to HfO₂, which should shift nothing, yet its vacuum step lies 0.26 ± 0.05 V from that of the stack with no layer, for an unknown cause. So the zero of these shifts is unsure by about that much, and those from the blank were mostly more negative than the measured ones.", "threshold_shift_of_all_cells_V": {"mean": -0.705, "standard_error": 0.076, "cells": 128, "mean_from_the_stack_with_no_layer": -0.44}, "r2SCAN": {"vacuum_step_hafnia_less_silica_eV": -1.405, "slab_gap_eV": 3.953, "highest_filled_state_shares": {"O": 0.95, "Si": 0.0, "Hf": 0.01, "Ac": 0.04}, "lowest_empty_state_shares": {"O": 0.4, "Si": 0.0, "Hf": 0.6, "Ac": 0.0}, "threshold_shift_V": 0.858, "largest_force_left_eV_per_angstrom": 0.117, "dopants": {"Ac": {"effective_coordination_number": 5.36, "oxygen_bond_angstrom": 2.517, "share_of_its_oxygens_on_Si": 0.58, "share_of_its_oxygens_on_Hf": 0.48}}, "Si_O_Si_bridges": 40, "oxygens_on_one_Si": 16, "O_O_bonds": 0}, "structure_from_the_learned_potentials": {"cell_angstrom": [10.5, 10.5, 30.0], "elements": "O O Si Si O O O O O Si O O O Si Si Si O O Si O Si O O Si O Si O Si O O O O O O O Si Si O Si O Si Si Si O O O Si Si O Si O O O O Si O O Si O O O O O O Si O O O O O Si O Hf O O O O Hf Hf Hf O O O O O Hf O Hf O Hf O O O O Hf Hf O O Hf O O O Hf Hf Hf O O O O Hf O O Hf O O Hf Hf O O O O O O O O Hf O Hf O O O O Hf O O O Hf Hf O Hf O O Hf O Ac O O O O O Ac Ac O Ac O O Ac O O O Ac Ac Ac O", "tags": "01011100010100111110101100111011011000000010000101000001101110110101001122121222111121212111222212121112122211222112112212211112111212212221121211111111111111111111", "positions_angstrom": [[4.548, 9.423, 6.447], [9.71, 3.56, 9.534], [1.286, 8.733, 9.056], [1.522, 0.966, 9.984], [0.928, 9.33, 18.571], [0.567, 10.395, 15.473], [8.358, 1.677, 8.617], [8.595, 7.397, 7.91], [8.01, 4.345, 7.722], [4.782, 6.832, 10.353], [7.079, 8.586, 5.957], [0.822, 1.794, 11.172], [4.397, 6.359, 8.834], [4.321, 5.8, 7.337], [3.596, 6.881, 15.248], [0.384, 9.652, 13.982], [8.638, 8.452, 10.306], [5.247, 0.193, 14.22], [9.462, 3.819, 13.652], [0.946, 1.65, 8.599], [9.29, 7.276, 9.375], [2.76, 8.645, 8.368], [5.869, 1.29, 9.848], [4.66, 4.336, 12.099], [8.089, 6.135, 5.731], [7.242, 4.876, 6.378], [6.834, 9.908, 11.773], [4.371, 1.929, 9.937], [1.609, 8.953, 13.238], [6.336, 0.711, 5.475], [6.021, 7.884, 10.274], [0.646, 4.929, 11.23], [6.229, 2.314, 7.514], [3.547, 7.535, 11.16], [3.282, 4.75, 12.754], [0.662, 1.818, 6.988], [0.393, 9.435, 6.381], [3.767, 2.085, 8.449], [6.037, 2.273, 5.917], [2.039, 2.406, 6.412], [8.977, 3.139, 8.186], [6.831, 1.205, 8.515], [0.841, 1.61, 12.772], [0.237, 0.528, 6.082], [6.647, 10.227, 7.894], [4.456, 2.57, 5.776], [3.451, 2.866, 7.031], [7.248, 8.438, 11.224], [1.895, 8.942, 5.939], [9.681, 4.583, 10.771], [9.952, 2.892, 6.903], [6.951, 3.549, 5.405], [3.434, 4.455, 7.314], [9.718, 8.455, 5.788], [8.378, 7.651, 6.323], [4.512, 3.056, 11.071], [3.157, 0.928, 10.441], [3.227, 8.516, 6.794], [10.222, 0.412, 13.093], [8.902, 3.91, 12.083], [2.238, 1.169, 13.427], [3.613, 6.975, 6.467], [4.601, 5.574, 15.198], [5.29, 5.519, 11.189], [6.135, 9.835, 6.396], [8.94, 5.911, 10.166], [0.512, 7.299, 9.232], [3.742, 7.247, 16.839], [0.296, 9.447, 7.994], [5.799, 5.492, 6.771], [5.219, 4.021, 14.952], [1.288, 9.845, 10.24], [1.637, 0.139, 23.065], [5.472, 8.894, 22.586], [6.377, 0.08, 20.867], [0.269, 0.143, 24.538], [0.87, 7.176, 20.85], [9.474, 1.889, 24.165], [1.636, 7.139, 23.064], [9.474, 8.888, 24.168], [6.828, 3.605, 20.982], [4.852, 6.715, 19.329], [4.394, 3.957, 20.394], [1.402, 1.987, 18.765], [5.517, 7.142, 24.544], [7.864, 0.076, 19.325], [8.329, 0.139, 24.594], [5.878, 5.341, 20.497], [2.749, 1.889, 22.782], [0.142, 9.008, 20.396], [6.356, 4.228, 16.122], [3.178, 0.338, 16.995], [0.27, 7.142, 24.539], [8.329, 3.64, 24.592], [4.221, 8.888, 24.169], [6.886, 7.14, 23.07], [9.152, 7.73, 16.908], [0.222, 5.395, 22.581], [9.418, 9.68, 16.431], [7.997, 1.89, 22.782], [3.831, 1.658, 19.533], [9.359, 0.413, 20.583], [0.149, 5.263, 20.383], [1.636, 3.64, 23.064], [5.407, 8.643, 20.344], [8.328, 7.138, 24.595], [5.517, 0.141, 24.543], [7.998, 5.39, 22.781], [3.693, 4.29, 17.63], [5.55, 2.069, 20.445], [8.0, 8.889, 22.782], [5.518, 3.641, 24.544], [4.221, 5.389, 24.17], [6.855, 5.269, 18.649], [1.46, 3.582, 20.973], [4.222, 1.888, 24.171], [0.182, 1.944, 20.469], [9.456, 6.004, 18.904], [0.222, 8.894, 22.582], [5.471, 5.394, 22.587], [6.82, 7.137, 20.913], [0.269, 3.641, 24.537], [3.076, 3.64, 24.592], [6.534, 9.054, 18.686], [8.853, 8.668, 19.518], [2.813, 3.544, 19.252], [9.576, 3.461, 19.842], [6.886, 0.138, 23.071], [6.8, 1.771, 18.885], [1.592, 5.199, 19.047], [7.684, 9.989, 15.538], [3.077, 0.139, 24.593], [7.871, 7.201, 18.456], [0.222, 1.894, 22.58], [2.75, 8.89, 22.778], [3.77, 9.332, 19.653], [9.473, 5.389, 24.166], [6.885, 3.64, 23.07], [5.47, 1.895, 22.586], [5.145, 5.742, 17.428], [2.091, 6.441, 14.94], [3.076, 7.139, 24.592], [2.499, 0.118, 18.862], [2.749, 5.39, 22.78], [3.836, 9.772, 12.56], [0.409, 2.972, 13.572], [7.414, 7.486, 12.508], [1.442, 0.146, 20.861], [5.719, 3.968, 13.36], [8.985, 0.663, 17.707], [1.702, 6.436, 12.487], [5.163, 9.593, 16.336], [4.213, 2.834, 15.214], [0.796, 6.131, 17.013], [9.734, 8.592, 14.408], [6.571, 7.133, 16.783], [2.069, 2.203, 15.784], [9.703, 5.323, 14.204], [4.224, 8.11, 14.424], [0.171, 3.924, 16.687], [7.338, 0.902, 13.531], [8.473, 3.307, 17.453], [7.931, 6.888, 14.58], [8.482, 2.906, 14.551]]}, "structure_after_r2SCAN": {"cell_angstrom": [10.5, 10.5, 30.0], "elements": "O O Si Si O O O O O Si O O O Si Si Si O O Si O Si O O Si O Si O Si O O O O O O O Si Si O Si O Si Si Si O O O Si Si O Si O O O O Si O O Si O O O O O O Si O O O O O Si O Hf O O O O Hf Hf Hf O O O O O Hf O Hf O Hf O O O O Hf Hf O O Hf O O O Hf Hf Hf O O O O Hf O O Hf O O Hf Hf O O O O O O O O Hf O Hf O O O O Hf O O O Hf Hf O Hf O O Hf O Ac O O O O O Ac Ac O Ac O O Ac O O O Ac Ac Ac O", "tags": "01011100010100111110101100111011011000000010000101000001101110110101001122121222111121212111222212121112122211222112112212211112111212212221121211111111111111111111", "positions_angstrom": [[4.548, 9.423, 6.447], [9.682, 3.562, 9.543], [1.286, 8.733, 9.056], [1.554, 0.962, 9.971], [1.229, 9.17, 18.423], [0.861, 10.298, 15.372], [8.358, 1.677, 8.617], [8.595, 7.397, 7.91], [8.01, 4.345, 7.722], [4.95, 6.828, 10.296], [7.079, 8.586, 5.957], [0.859, 1.82, 11.133], [4.397, 6.359, 8.834], [4.321, 5.8, 7.337], [3.863, 6.847, 15.132], [0.664, 9.584, 13.879], [8.754, 8.504, 10.266], [5.591, 0.155, 14.181], [9.624, 3.763, 13.679], [0.946, 1.65, 8.599], [9.314, 7.266, 9.371], [2.76, 8.645, 8.368], [5.865, 1.304, 9.823], [4.85, 4.377, 12.005], [8.089, 6.135, 5.731], [7.242, 4.876, 6.378], [6.848, 9.983, 11.542], [4.379, 1.949, 9.927], [1.89, 8.943, 13.106], [6.336, 0.711, 5.475], [6.195, 7.85, 10.097], [0.726, 4.924, 11.157], [6.229, 2.314, 7.514], [3.777, 7.559, 11.142], [3.519, 4.868, 12.686], [0.662, 1.818, 6.988], [0.393, 9.435, 6.381], [3.767, 2.085, 8.449], [6.037, 2.273, 5.917], [2.039, 2.406, 6.412], [8.977, 3.139, 8.186], [6.831, 1.205, 8.515], [1.006, 1.587, 12.72], [0.237, 0.528, 6.082], [6.647, 10.227, 7.894], [4.456, 2.57, 5.776], [3.451, 2.866, 7.031], [7.32, 8.505, 11.101], [1.895, 8.942, 5.939], [9.742, 4.588, 10.781], [9.952, 2.892, 6.903], [6.951, 3.549, 5.405], [3.434, 4.455, 7.314], [9.718, 8.455, 5.788], [8.378, 7.651, 6.323], [4.54, 3.103, 11.008], [3.182, 0.93, 10.421], [3.227, 8.516, 6.794], [10.429, 0.336, 13.034], [9.015, 3.927, 12.129], [2.424, 1.155, 13.301], [3.613, 6.975, 6.467], [4.903, 5.561, 15.063], [5.525, 5.5, 11.051], [6.135, 9.835, 6.396], [8.964, 5.921, 10.194], [0.512, 7.299, 9.232], [4.02, 7.136, 16.738], [0.296, 9.447, 7.994], [5.799, 5.492, 6.771], [5.447, 3.985, 14.783], [1.293, 9.851, 10.225], [1.952, -0.05, 22.915], [5.787, 8.704, 22.436], [6.715, -0.09, 20.753], [0.583, -0.046, 24.388], [1.203, 6.993, 20.721], [9.789, 1.699, 24.015], [1.951, 6.95, 22.914], [9.789, 8.698, 24.018], [7.138, 3.418, 20.842], [5.136, 6.568, 19.245], [4.702, 3.777, 20.274], [1.719, 1.807, 18.632], [5.832, 6.953, 24.394], [8.188, -0.116, 19.207], [8.644, -0.051, 24.443], [6.185, 5.151, 20.329], [3.064, 1.7, 22.631], [0.475, 8.822, 20.24], [6.58, 4.151, 15.971], [3.478, 0.184, 16.887], [0.584, 6.952, 24.388], [8.643, 3.45, 24.442], [4.536, 8.698, 24.019], [7.2, 6.95, 22.92], [9.446, 7.543, 16.795], [0.536, 5.206, 22.43], [9.743, 9.483, 16.313], [8.312, 1.7, 22.631], [4.141, 1.493, 19.404], [9.694, 0.225, 20.449], [0.46, 5.075, 20.207], [1.951, 3.45, 22.914], [5.706, 8.436, 20.191], [8.643, 6.949, 24.444], [5.832, -0.048, 24.392], [8.312, 5.201, 22.63], [4.002, 4.144, 17.518], [5.862, 1.88, 20.294], [8.314, 8.699, 22.632], [5.832, 3.452, 24.394], [4.536, 5.199, 24.02], [7.123, 5.095, 18.493], [1.792, 3.394, 20.838], [4.536, 1.698, 24.02], [0.508, 1.768, 20.31], [9.729, 5.797, 18.782], [0.537, 8.704, 22.431], [5.786, 5.204, 22.436], [7.148, 6.933, 20.784], [0.583, 3.451, 24.386], [3.391, 3.451, 24.442], [6.868, 8.864, 18.586], [9.18, 8.476, 19.41], [3.131, 3.376, 19.111], [9.895, 3.27, 19.738], [7.201, -0.051, 22.92], [7.092, 1.57, 18.741], [1.875, 5.004, 18.883], [8.006, 9.733, 15.428], [3.392, -0.051, 24.442], [8.178, 7.027, 18.331], [0.536, 1.705, 22.429], [3.065, 8.7, 22.628], [4.117, 9.198, 19.499], [9.788, 5.2, 24.016], [7.2, 3.45, 22.92], [5.785, 1.705, 22.436], [5.405, 5.617, 17.262], [2.356, 6.428, 14.817], [3.39, 6.95, 24.441], [2.814, -0.044, 18.713], [3.064, 5.2, 22.629], [4.144, 9.786, 12.482], [0.559, 2.921, 13.54], [7.469, 7.642, 12.445], [1.772, -0.045, 20.737], [5.951, 3.968, 13.201], [9.267, 0.459, 17.586], [1.863, 6.47, 12.379], [5.489, 9.463, 16.246], [4.384, 2.858, 15.019], [1.013, 5.906, 16.782], [10.068, 8.464, 14.297], [6.848, 7.017, 16.702], [2.302, 2.08, 15.696], [9.872, 5.24, 14.3], [4.505, 8.078, 14.335], [0.45, 3.655, 16.573], [7.681, 0.761, 13.422], [8.698, 3.124, 17.292], [8.068, 6.88, 14.476], [8.671, 2.794, 14.56]]}, "run_times": ["melt and quench of 2 cells with the learned potential PET-MAD, 64 runs (164 atoms): 2,915 to 5,634 s each on 4 vCPUs (AMD EPYC, Intel Xeon).", "r²SCAN relaxation, 128 runs (164 atoms): 361 to 2,056 s each on 16 vCPUs (AMD EPYC, Intel Xeon).", "HSE06 single point, 4 runs (164 atoms): 862 to 1,192 s each on 16 vCPUs (AMD EPYC)."]}